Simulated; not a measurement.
{"material": "amorphous Ta₅₇Ti₄₃ oxide", "nominal_atomic_percent": {"O": 69.56, "Ta": 17.35, "Ti": 13.09}, "how_its_cells_were_made": "The learned potential PET-MAD-S 1.6 cooled 6 melts of about 101 atoms (starting temperature 4100 to 4300 K) at 90 to 94 K/ps, with its pressure corrected to DFT's, to 45% of their starting temperature, and then to 300 K in a few ps. VASP, in r²SCAN+rVV10 without spin, then relaxed each glass's atoms and volume at 0 K. Springs kept the hot anions from pairing. So fast a quench leaves more disorder than a real glass has, and the composition may really crystallise or unmix.", "cell": "Number 4 of 6. One cell's values scatter about the glass's.", "atoms_in_the_cell": {"O": 71, "Ta": 18, "Ti": 13}, "structure": {"method": "A learned potential's quench, last relaxed in r²SCAN+rVV10 by our DFT code.", "cubic_cell_side_angstrom": 11.073, "positions_angstrom": {"O": [[8.6, 1.98, 0.81], [3.37, 3.41, 5.54], [6.78, 6.66, 1.36], [1.44, 2.81, 9.43], [0.52, 6.93, 0.06], [3.24, 6.22, 5.17], [4.36, 2.07, 2.13], [0.94, 2.44, 6.73], [4.67, 7.71, 3.15], [5.35, 5.0, 2.73], [2.5, 0.42, 0.02], [5.08, 6.86, 9.83], [3.07, 9.14, 4.62], [10.88, 0.78, 10.69], [10.26, 8.04, 3.45], [2.19, 10.96, 6.94], [0.44, 9.35, 1.28], [8.84, 3.81, 5.09], [7.73, 0.35, 3.37], [9.17, 6.77, 5.63], [4.89, 10.03, 9.39], [10.33, 4.43, 7.1], [9.3, 1.72, 6.99], [5.17, 1.73, 4.48], [10.18, 0.17, 2.16], [8.31, 4.65, 0.78], [9.32, 8.19, 0.78], [5.03, 1.32, 9.89], [2.49, 8.37, 9.59], [5.42, 10.45, 3.61], [6.98, 0.42, 5.96], [0.48, 10.02, 4.67], [1.67, 5.83, 8.98], [1.01, 3.94, 0.49], [3.47, 5.26, 0.32], [9.17, 3.9, 9.51], [1.83, 7.61, 2.52], [2.34, 10.58, 2.59], [2.66, 4.29, 2.78], [1.04, 1.96, 2.0], [10.36, 1.61, 4.29], [6.23, 4.15, 5.35], [7.77, 6.55, 9.65], [7.7, 5.42, 7.37], [9.85, 3.41, 2.56], [3.34, 8.26, 7.06], [0.73, 4.14, 4.47], [7.43, 1.6, 9.56], [3.85, 4.05, 8.84], [11.06, 5.77, 2.27], [7.23, 2.68, 2.89], [5.8, 0.35, 0.98], [3.92, 8.99, 0.9], [8.73, 9.56, 5.56], [6.01, 3.57, 0.72], [6.5, 8.9, 10.8], [0.49, 8.25, 6.53], [6.25, 6.61, 5.03], [10.28, 6.81, 8.58], [3.28, 2.81, 0.13], [7.86, 5.64, 3.43], [6.36, 4.1, 9.4], [2.01, 1.26, 4.56], [6.42, 2.52, 7.36], [7.35, 10.51, 8.39], [5.18, 6.23, 7.32], [5.75, 8.89, 5.91], [10.83, 9.25, 9.7], [4.08, 1.91, 7.3], [7.33, 8.57, 3.49], [8.35, 10.55, 10.98]], "Ta": [[7.84, 3.23, 10.61], [10.3, 2.88, 5.91], [0.52, 4.06, 2.42], [10.19, 10.12, 0.17], [6.66, 10.8, 10.09], [0.72, 7.54, 9.48], [5.93, 1.03, 2.87], [2.08, 9.28, 6.17], [2.38, 4.44, 9.95], [4.26, 8.51, 10.21], [10.08, 8.37, 5.25], [6.86, 9.88, 4.87], [4.26, 4.05, 1.54], [0.86, 0.33, 3.41], [9.05, 1.65, 2.67], [7.76, 5.37, 5.38], [3.17, 8.79, 2.69], [1.24, 1.88, 0.02]], "Ti": [[4.1, 1.15, 0.42], [7.17, 4.46, 2.16], [9.35, 5.31, 8.29], [7.65, 1.07, 7.49], [2.43, 1.63, 6.31], [6.25, 5.85, 8.8], [2.52, 4.68, 4.62], [6.37, 7.1, 3.17], [4.61, 7.25, 6.01], [5.2, 2.82, 5.83], [5.08, 2.69, 8.71], [11.03, 7.63, 1.82], [7.69, 7.57, 0.13]]}}, "density": {"method": "The volume that VASP's r²SCAN+rVV10 gave after the learned potential's quench.", "known_error": "It was 4% from the measured density (root mean square) in 45 oxide glasses and dense films.", "g_per_cm3": 6.13}, "thermal_conductivity": {"method": "Calculated by the harmonic theory of Allen and Feldman, in r²SCAN+rVV10 without spin, by our plane-wave PAW DFT code. That relaxed the cell's atoms again at its volume, to 0.003 eV/Å, and found its force constants by perturbation theory, at 500 eV and Γ. They were interpolated to 4×4×4 wavevectors, with the long-ranged forces of the Born charges. A mode's diffusivity sums its couplings to the others by the heat flux, and we gave that sum's delta function a Gaussian's standard deviation of 1.1 meV, which is four spacings of the lower half of the modes. The modes have Bose–Einstein statistics, and the structure is frozen at every temperature. Anharmonicity, the long free paths of sound waves, any electrons' heat and a film's interfaces are left out.", "known_error": "It usually reads low, and it failed its check on films. For about 55 bulk oxide glasses at room temperature, it gave a median 0.8 of the measured value, and 0.65 to 1.1 for eight in ten. About a quarter of those were measured as diffusivities, which we multiplied by our own heat capacities. For 19 oxide and nitride films the median was 0.8 too, but that range was 0.5 to 1.6, and it predicted the changes between one laboratory's films no better than assuming none. In–Zn and In–Ga–Zn oxides read 0.45 to 0.75, and no oxide of Hf or Zr could be checked. Other temperatures are nearly unchecked, and the cold values can be much lower still, as Si₃N₄'s was at 100 K.", "cautions": ["Some of these results are doubtful; see the notes after them."], "at_300_k_w_per_m_k": 0.753, "along_x_y_and_z_at_300_k_w_per_m_k": [0.757, 0.763, 0.739], "by_temperature_w_per_m_k": {"100 K": 0.384, "150 K": 0.523, "200 K": 0.624, "250 K": 0.698, "300 K": 0.753, "400 K": 0.826, "500 K": 0.868, "600 K": 0.895}, "notes_on_the_results": {"cautions": ["In this cell, some interpolated modes away from Γ are imaginary, and are left out."]}}, "dielectric_response": {"method": "Perturbation theory in r²SCAN+rVV10 by our DFT code, on a shifted 2×2×2 mesh, with the ions' part from the harmonic modes at Γ. One soft mode can dominate that part in a cell.", "known_error": "These weren't themselves checked against measurements. In 356 oxide cells both constants were a median 2% above those of a method in VASP, whose static constant erred by about 25% against measured oxides. That one was 1.6 to 1.8 times too high for five of nine films with much La or Zr, and only 0.4 to 0.6 of the four highest measured constants, those of Nb₂O₅, SrTa₂O₆, LaLuO₃ and a bismuth borate.", "electronic_dielectric_constant": 4.58, "static_dielectric_constant": 23.1, "mean_born_charges_e": {"O": -2.54, "Ta": 6.33, "Ti": 5.12}}, "run_times": ["r²SCAN+rVV10 relaxation, perturbation theory with a field and Allen–Feldman sums in our DFT code (102 atoms): 734 s on 16 vCPUs (AMD EPYC)."]}